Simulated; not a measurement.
{"material": "amorphous Ti₄₉Nb₃₇Si₁₄ oxide", "family": "optical oxide films and glasses", "design": {"base": "Ti", "second": "Si", "second_percent": 14, "third": "Nb", "third_percent": 37, "fourth": null, "fourth_percent": 0}, "nominal_atomic_percent": {"Nb": 11.62, "O": 68.6, "Si": 4.4, "Ti": 15.38}, "method": "One cell of this glass, which learned potentials quenched from the melt and DFT then relaxed. One cell's values scatter about the glass's. Springs kept the hot anions from pairing. So fast a quench leaves more disorder than a real glass has, and the composition may really crystallise or unmix. VASP then calculated the cells in r²SCAN+rVV10 at one k-point, without spin. A cell counts as relaxed if no force is over 0.15 eV/Å. A learned potential proposes how the ions follow a strain or a field, and directions in which it slides are pinned. That can leave one cell's modulus a fifth too high. The moduli are Voigt's averages, an upper bound. Neighbours are counted within 1.32 times the cation's usual distance to its three nearest anions, and their means are over the cations. The mean bond length averages each kind of bond's median. The formation energy is from the elements' crystals and molecules, whose runs had their own cutoff and k-meshes, with no correction. The electrons' responses are plain r²SCAN's. The spectrum is of independent electrons on a finer mesh, with the empty bands raised by HSE06's shift. Tauc's line is fitted where α is 30,000 to 200,000 per cm, and no gap is given where it ends well below the cells' lowest transitions. The index is at 633 nm, from ε∞ in a finite field, with that spectrum's dispersion.", "check_against_measurements": {"summary": "Against measurements on dense films and bulk glasses of oxides and oxynitrides, this method's mean error, and its root-mean-square error in a change, were: density 1% low and 5% (45 cases); Young's modulus 18% low and 21% (29 cases); index 1% high and 3% (34 cases); dielectric constant κ 3% low and 37% (76 cases); Tauc gap 13% low and 23% (31 cases, and 1 with no value). Over amorphous materials of all sorts, they were 1% high and 2% for 50 bond lengths, and 1% high and 13% for 53 coordination numbers. No formation energy or thermal conductivity was compared.", "properties": {"density": {"bar": "met", "least_change_taken_as_resolved": "12%"}, "Young's modulus": {"bar": "missed, with an error in a change of 21% (23% among films), against a bar of 11% and 64% for predicting no change", "least_change_taken_as_resolved": "26%"}, "refractive index": {"bar": "missed, with an error in a change of 4.1% among films, against a bar of 3.5% and 19% for predicting no change", "least_change_taken_as_resolved": "7%"}, "dielectric constant κ": {"bar": "missed, with an error in a change of 37% (45% among films), against a bar of 15% and 90% for predicting no change", "least_change_taken_as_resolved": "57%"}, "Tauc gap": {"bar": "missed, with an error in a change of 23%, against a bar of 9% and 39% for predicting no change", "least_change_taken_as_resolved": "26%"}, "mean bond length": {"bar": "missed, with an error in a change of 2.7% among films, against a bar of 2% and 22% for predicting no change", "least_change_taken_as_resolved": "4%"}, "mean coordination number": {"bar": "missed, with an error in a change of 13% (15% among films), against a bar of 10% and 69% for predicting no change", "least_change_taken_as_resolved": "17%"}}}, "atoms_in_the_cell": {"Nb": 12, "O": 68, "Si": 4, "Ti": 15}, "density_g_per_cm3": 3.745, "youngs_modulus_gpa": 70.58, "mean_coordination": 5.129, "mean_bond_length_angstrom": 1.893, "formation_energy_ev_per_atom": -3.042, "static_dielectric_constant": 19.396, "refractive_index": 2.123, "tauc_gap_ev": 4.259, "bulk_modulus_gpa": 54.313, "shear_modulus_gpa": 27.497, "electronic_dielectric_constant": 4.28, "hse06_gap_between_levels_at_gamma_ev": 4.271, "failures": [], "structure_from_the_learned_potential": {"cubic_cell_side_angstrom": 11.079, "positions_angstrom": {"Nb": [[6.511, 7.428, 7.818], [7.511, 10.742, 9.538], [11.008, 10.584, 2.929], [6.063, 10.45, 5.287], [4.504, 8.806, 10.475], [1.772, 0.476, 9.27], [1.231, 6.508, 9.566], [9.804, 6.645, 1.41], [8.668, 2.207, 7.327], [0.164, 3.006, 1.787], [11.013, 5.533, 4.063], [7.568, 5.936, 4.32]], "O": [[10.993, 9.366, 5.981], [7.293, 4.11, 4.803], [3.397, 10.763, 2.007], [9.525, 5.499, 5.278], [0.339, 0.654, 4.577], [4.967, 6.708, 8.292], [4.543, 1.826, 1.098], [1.885, 2.825, 1.391], [10.636, 6.144, 8.043], [2.847, 2.819, 3.805], [5.524, 8.428, 6.449], [9.813, 2.003, 8.843], [3.862, 4.121, 9.67], [5.299, 3.271, 3.256], [6.221, 5.003, 10.717], [8.238, 0.213, 8.027], [3.927, 4.749, 1.342], [4.638, 2.776, 5.974], [1.174, 4.7, 9.424], [5.071, 11.056, 6.739], [6.819, 2.258, 7.034], [1.533, 9.805, 3.753], [0.591, 6.767, 5.686], [0.177, 7.057, 0.03], [6.561, 8.966, 9.069], [0.918, 2.66, 6.07], [9.455, 1.813, 5.689], [0.614, 9.544, 1.443], [2.915, 6.551, 10.24], [8.278, 1.017, 10.729], [9.378, 8.345, 1.104], [2.621, 4.27, 6.99], [10.144, 2.932, 0.263], [10.751, 3.23, 3.817], [2.064, 7.033, 7.679], [5.228, 7.286, 0.016], [8.94, 4.023, 7.328], [5.299, 9.364, 3.993], [5.919, 0.798, 9.167], [5.835, 6.506, 3.792], [8.072, 3.532, 9.846], [7.273, 6.314, 6.396], [9.481, 9.93, 3.628], [10.827, 7.117, 3.134], [11.049, 4.922, 2.055], [3.738, 6.669, 5.672], [2.887, 9.127, 5.974], [0.437, 10.709, 10.238], [3.313, 7.808, 2.982], [1.444, 10.916, 7.527], [8.553, 5.764, 2.744], [7.802, 6.083, 8.829], [7.788, 10.056, 5.843], [3.709, 9.084, 8.736], [2.966, 8.801, 0.395], [0.35, 8.393, 9.005], [6.393, 0.968, 4.426], [2.851, 0.747, 5.437], [8.806, 5.677, 0.105], [8.252, 7.762, 4.453], [3.372, 1.851, 8.115], [9.267, 7.87, 6.918], [5.382, 10.313, 0.295], [1.716, 5.055, 4.434], [3.255, 0.23, 10.453], [9.064, 9.561, 10.007], [1.336, 2.206, 9.527], [10.683, 1.145, 2.118]], "Si": [[7.709, 5.087, 10.16], [9.102, 2.343, 10.269], [4.182, 0.321, 0.717], [10.918, 2.131, 5.027]], "Ti": [[6.043, 2.791, 4.78], [10.633, 9.095, 10.65], [0.05, 7.928, 7.16], [2.775, 2.569, 5.542], [4.465, 5.447, 10.867], [9.155, 9.017, 5.288], [2.44, 9.228, 2.148], [4.539, 7.681, 4.254], [9.085, 5.825, 7.208], [1.677, 10.526, 5.703], [2.194, 5.801, 6.068], [2.513, 3.505, 8.738], [3.808, 3.127, 2.185], [5.137, 1.506, 7.701], [3.677, 8.108, 7.211]]}}, "structure_relaxed_by_dft": {"cubic_cell_side_angstrom": 11.038, "positions_angstrom": {"Nb": [[6.512, 7.392, 7.806], [7.417, 10.707, 9.575], [10.968, 10.55, 2.911], [5.984, 10.369, 5.279], [4.515, 8.707, 10.405], [1.75, 0.509, 9.221], [1.255, 6.524, 9.508], [9.834, 6.624, 1.406], [8.608, 2.153, 7.303], [0.22, 3.022, 1.757], [10.96, 5.551, 4.043], [7.593, 5.839, 4.336]], "O": [[10.931, 9.333, 5.921], [7.311, 4.015, 4.798], [3.431, 10.716, 2.019], [9.513, 5.464, 5.328], [0.326, 0.66, 4.553], [4.958, 6.695, 8.303], [4.585, 1.817, 1.103], [1.927, 2.793, 1.303], [10.638, 6.127, 8.019], [2.78, 2.79, 3.751], [5.531, 8.422, 6.475], [9.766, 1.956, 8.815], [3.845, 4.093, 9.629], [5.256, 3.3, 3.263], [6.189, 4.951, 10.699], [8.136, 0.211, 8.045], [3.884, 4.751, 1.35], [4.593, 2.797, 5.957], [1.185, 4.719, 9.438], [5.028, 11.008, 6.747], [6.767, 2.234, 6.985], [1.538, 9.774, 3.724], [0.589, 6.758, 5.656], [0.21, 7.064, 0.028], [6.506, 8.909, 9.091], [0.886, 2.679, 6.039], [9.39, 1.814, 5.65], [0.635, 9.508, 1.424], [2.964, 6.593, 10.16], [8.224, 1.022, 10.729], [9.354, 8.317, 1.128], [2.595, 4.275, 6.963], [10.129, 2.933, 0.261], [10.694, 3.232, 3.764], [2.079, 7.035, 7.634], [5.232, 7.23, 0.102], [8.89, 3.98, 7.354], [5.259, 9.229, 3.986], [5.857, 0.854, 9.164], [5.887, 6.381, 3.709], [8.056, 3.515, 9.826], [7.248, 6.256, 6.37], [9.419, 9.921, 3.605], [10.848, 7.149, 3.126], [0.101, 4.942, 2.01], [3.753, 6.657, 5.609], [2.865, 9.125, 5.951], [0.408, 10.699, 10.201], [3.279, 7.701, 2.892], [1.398, 10.884, 7.486], [8.738, 5.645, 2.846], [7.785, 6.052, 8.826], [7.726, 10.04, 5.813], [3.673, 9.085, 8.689], [2.98, 8.817, 0.365], [0.346, 8.399, 8.956], [6.278, 0.925, 4.394], [2.845, 0.76, 5.408], [8.753, 5.659, 0.169], [8.232, 7.707, 4.427], [3.296, 1.839, 8.067], [9.209, 7.855, 6.919], [5.369, 10.266, 0.235], [1.7, 5.022, 4.418], [3.202, 0.298, 10.437], [8.995, 9.549, 10.0], [1.263, 2.226, 9.464], [10.711, 1.145, 2.085]], "Si": [[7.683, 5.059, 10.159], [9.078, 2.323, 10.246], [4.18, 0.317, 0.702], [10.85, 2.142, 4.986]], "Ti": [[5.999, 2.752, 4.763], [10.59, 9.095, 10.613], [0.022, 7.93, 7.133], [2.74, 2.571, 5.502], [4.444, 5.421, 10.831], [9.093, 8.991, 5.242], [2.446, 9.189, 2.121], [4.541, 7.537, 4.119], [9.07, 5.766, 7.212], [1.651, 10.504, 5.674], [2.192, 5.8, 6.023], [2.479, 3.501, 8.702], [3.79, 3.107, 2.159], [5.087, 1.516, 7.684], [3.68, 8.123, 7.169]]}}, "run_times": ["melt and quench on the learned potential PET-MAD-S 1.6 (with VASP's single points, to correct its pressure), 6 runs (98 to 102 atoms): 7,149 to 8,272 s each on 4 vCPUs (AMD EPYC).", "r²SCAN+rVV10 relaxation in VASP, 6 runs (98 to 102 atoms): 333 to 7,093 s each on 16 vCPUs (AMD EPYC, Intel Xeon).", "r²SCAN response to a field in VASP, 4 runs (99 to 102 atoms): 1,188 to 4,047 s each on 16 vCPUs (AMD EPYC, Intel Xeon).", "r²SCAN+rVV10 force constants in VASP, 4 runs (99 to 102 atoms): 608 to 1,056 s each on 16 vCPUs (AMD EPYC, Intel Xeon).", "r²SCAN+rVV10 elastic constants in VASP, 6 runs (98 to 102 atoms): 1,178 to 2,481 s each on 16 vCPUs (AMD EPYC).", "HSE06 levels in VASP, 4 runs (99 to 102 atoms): 295 to 364 s each on 16 vCPUs (AMD EPYC).", "r²SCAN optical spectrum in VASP, 4 runs (99 to 102 atoms): 792 to 1,002 s each on 16 vCPUs (AMD EPYC, Intel Xeon).", "r²SCAN response to a field in VASP (again, by damped steps, as the Born charges had missed their sum rule) (102 atoms): 2,618 s on 16 vCPUs (Intel Xeon)."]}